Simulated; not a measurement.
{"formula": "Y3Ru2Zn4", "space_group": "C2/m", "property": "relaxed structure and formation energy", "method": {"name": "r²SCAN", "program": "dft", "known_error": "On alloys and other crystals with few anions or none in our tests, it missed measured formation enthalpies by 0.05 eV per atom and volumes by 1.5% on average. Its competing phases and elements may have used any of our builds. Put on one zero, their energies agreed within 0.13 meV per atom in nine of ten, but about one magnetic run in fifty ended in another state."}, "notes": ["The hull is built from a list of measured and predicted phases of these elements, in the same method. Most of those were relaxed by a learned potential and then loosely by DFT, which in a few left the potential's cell as it was.", "In our tests the cohesive energies of 22 transition metals missed by 0.4 eV per atom on average, and a compound carries its elements' errors in proportion.", "The states at the Fermi level are averaged over about 0.1 eV.", "A label such as Y1 counts that element's sites, in the structure's order.", "The formation energy is relative to hcp Y (ferromagnetic in r²SCAN, unlike the real metal; the moments lower that metal by about 40 meV per Y atom), hcp Ru and hcp Zn.", "Our list of phases has no other structure of this formula, so none was compared."], "structure": {"cell": {"a": 9.747, "b": 4.55, "c": 8.352, "beta": 109.97}, "sites": [["Y", "2a", 0, 0, 0], ["Y", "4i", 0.3551, 0, 0.314], ["Ru", "4i", 0.3326, 0, 0.6554], ["Zn", "4i", 0.0821, 0, 0.4011], ["Zn", "4i", 0.2862, 0, 0.9319]], "relaxed_in": "r²SCAN", "before_relaxation": {"source": "a calculated one from the Alexandria database", "space_group": "C2/m", "cell": {"a": 9.847, "b": 4.58, "c": 8.437, "beta": 111.14}, "sites": [["Y", "2a", 0, 0, 0], ["Y", "4i", 0.3528, 0, 0.3151], ["Ru", "4i", 0.336, 0, 0.6594], ["Zn", "4i", 0.0799, 0, 0.4002], ["Zn", "4i", 0.2865, 0, 0.9346]]}}, "values": {"formation_energy_eV_per_atom": -0.328, "energy_above_hull_meV_per_atom": 80, "cohesive_energy_eV_per_atom": 3.75, "band_gap_eV": 0.0, "states_at_fermi_level_per_eV_per_atom": 0.45, "unenhanced_sommerfeld_coefficient_mJ_per_K2_per_mol_of_atoms": 1.06, "density_g_per_cm3": 6.97, "volume_Å3_per_atom": 19.34, "magnetic_order": "none", "dimensions_of_bonding": 3, "is_polar": false, "nearest_neighbours_Å": {"Ru–Zn": 2.5, "Y–Ru": 2.93, "Y–Zn": 2.99}, "neighbours": {"Y1": "8 Zn (4 at 3.01, 2 at 3.03 and 2 at 3.17 Å) and 2 Y at 3.56 Å", "Y2": "4 Ru (1 at 2.93, 1 at 2.97 and 2 at 2.98 Å), 8 Zn at 2.99 to 3.20 Å and 2 Y at 3.41 and 3.56 Å", "Ru": "4 Zn (1 at 2.50, 2 at 2.52 and 1 at 2.63 Å) and 4 Y (1 at 2.93, 1 at 2.97 and 2 at 2.98 Å)", "Zn1": "3 Ru (2 at 2.52 and 1 at 2.63 Å), 1 Zn at 2.66 Å and 6 Y at 2.99 to 3.20 Å", "Zn2": "1 Ru at 2.50 Å, 2 Zn at 2.74 Å and 6 Y (2 at 3.01, 2 at 3.03 and 2 at 3.06 Å)"}, "shortest_distances_of_other_pairs_Å": {"Ru–Ru": 3.41}, "lowest_mixture_of_other_formulas": [{"formula": "Y2RuZn4", "space_group": "P4/nmm", "share_of_atoms": 0.691, "formation_energy_eV_per_atom": -0.427, "structure_is_by_analogy": true}, {"formula": "Y2RuZn", "space_group": "P4/mmm", "share_of_atoms": 0.198, "formation_energy_eV_per_atom": -0.396, "structure_is_from": "OQMD"}, {"formula": "YRu2", "space_group": "P6_3/mmc", "share_of_atoms": 0.111, "formation_energy_eV_per_atom": -0.314, "structure_is_from": "the Materials Project"}], "energy_above_that_mixture_meV_per_atom": 80}, "notes_on_the_results": {"notes": ["DFT reaches this structure both by itself and after a learned potential has taken the relaxation's first steps. No distortion of lower symmetry was looked for, except any that an order of spins or orbitals brings, so the crystal may be unstable against one.", "No lower state came from starting with parallel or opposed spins."]}, "run_times": {"relaxation_and_ground_state": ["The learned potential PET-MAD, first guess at the structure, which DFT may not use (9 atoms): 15 s on 4 vCPUs (Intel Xeon).", "r²SCAN single point, 5 runs (9 atoms): from 10 s (192 k-points, light settings) to 15 s (240 k-points, light settings) on 4 vCPUs (AMD EPYC), summing to 63 s.", "r²SCAN single point, 9 runs: from 6 s (9 atoms, 192 k-points, spin-polarised, light settings) to 34 s (18 atoms, 120 k-points, spin-polarised, light settings) on 16 vCPUs, summing to 2.0 min.", "r²SCAN relaxation, 2 runs (9 atoms): 6 s (98 k-points, 4 steps) and 16 s (240 k-points, 9 steps) on 16 vCPUs (AMD EPYC).", "r²SCAN single point with band energies (9 atoms, 288 k-points, bands at 424 k-points): 10 s on 16 vCPUs (AMD EPYC).", "Together these used 46 vCPU-minutes."]}}